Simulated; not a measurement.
{"formula": "LiBi3O4Br2", "space_group": "Amm2", "property": "electric field gradients and quadrupole couplings", "method": {"name": "r²SCAN", "program": "dft", "known_error": "In our tests on 74 crystals, 83 quadrupole couplings of various elements lay typically 10% from the measured ones, and within 25% four times in five, though small ones can be far off."}, "notes": ["The gradients are for atoms at rest. Vzz is the tensor's principal value of largest size. A coupling is the size of eQVzz/h, for the isotope's tabulated quadrupole moment Q (Stone, IAEA, INDC(NDS)-0833, 2021, and for Bi arXiv:2503.19488). A site's number counts its element's sites in the structure's order. The gradients are calculated with harder PAW data than usual, which can change the gradients at elements other than Bi by about a tenth.", "Spin–orbit coupling is left out, which can move the gradients at and beside Bi. In our tests it moved some heavy elements' by next to nothing, and Bi's in Bi₂Se₃ by over half.", "The remaining notes are on the crystal's structure and ground state.", "With spin–orbit coupling a gap in r²SCAN is usually too narrow, so it needn't be nearer the real one than the gap without."], "structure": {"cell": {"a": 5.504, "b": 5.509, "c": 12.66}, "sites": [["Li", "2a", 0, 0, 0], ["Bi", "2a", 0, 0, 0.3612], ["Bi", "2b", 0.5, 0, 0.5428], ["Bi", "2b", 0.5, 0, 0.8637], ["O", "8f", 0.2531, 0.2463, 0.4517], ["Br", "2a", 0, 0, 0.7105], ["Br", "2b", 0.5, 0, 0.2019]], "relaxed_in": "r²SCAN", "starting_structure": "a calculated one from the Materials Project"}, "values": {"sites": {"Li": {"Vzz_1e21_V_per_m2": 0.29, "asymmetry": 0.02, "isotope": "7Li", "quadrupole_coupling_size_MHz": 0.277, "highest_NQR_line_MHz": 0.139}, "Bi1": {"Vzz_1e21_V_per_m2": -19.9, "asymmetry": 0.37, "Vzz_axis": "along c", "isotope": "209Bi", "quadrupole_coupling_size_MHz": 203, "highest_NQR_line_MHz": 33.4}, "Bi2": {"Vzz_1e21_V_per_m2": -34.1, "asymmetry": 0.04, "Vzz_axis": "along c", "isotope": "209Bi", "quadrupole_coupling_size_MHz": 348, "highest_NQR_line_MHz": 58.0}, "Bi3": {"Vzz_1e21_V_per_m2": -22.5, "asymmetry": 0.36, "Vzz_axis": "along c", "isotope": "209Bi", "quadrupole_coupling_size_MHz": 229, "highest_NQR_line_MHz": 37.8}, "O": {"Vzz_1e21_V_per_m2": -5.77, "asymmetry": 0.15, "isotope": "17O", "quadrupole_coupling_size_MHz": 3.57, "highest_NQR_line_MHz": 1.07}, "Br1": {"Vzz_1e21_V_per_m2": -4.08, "asymmetry": 0.56, "isotope": "79Br", "quadrupole_coupling_size_MHz": 30.5, "highest_NQR_line_MHz": 16.0}, "Br2": {"Vzz_1e21_V_per_m2": -4.14, "asymmetry": 0.16, "isotope": "79Br", "quadrupole_coupling_size_MHz": 30.9, "highest_NQR_line_MHz": 15.5}}}, "ground_state": {"method": "r²SCAN", "program": "dft", "energy_above_hull_meV_per_atom": 0, "magnetic_order": "none"}, "notes_on_the_results": {"notes": ["By Löwdin's projections, Bi1's p orbital along the axis of Vzz holds 0.64 electrons, and the two across it 0.55 each on average; Bi2's p orbital along the axis of Vzz holds 0.68 electrons, and the two across it 0.53 each on average; Bi3's p orbital along the axis of Vzz holds 0.66 electrons, and the two across it 0.55 each on average. These counts move charge from anions to cations, so they compare only between sites with like neighbours, and to about 0.03 electron. In our tests an imbalance of under 0.2 electron followed the gradient poorly.", "The remaining notes are on the crystal's structure and ground state.", "Without spin–orbit coupling, a wide gap in r²SCAN of an oxide of Bi is typically within about 10% of the measured edge of absorption."]}, "run_times": {"this_property": ["r²SCAN single point with electric field gradients (10 atoms, 200 k-points, 800 eV cutoff): 29 s on 4 vCPUs (AMD EPYC).", "r²SCAN single point (10 atoms, 200 k-points): 12 s on 4 vCPUs (AMD EPYC).", "Together these used 2.7 vCPU-minutes."]}}